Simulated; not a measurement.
{"formula": "AgScTe2", "space_group": "P-42_1m", "property": "refractive index and optical absorption", "method": {"name": "r²SCAN+rVV10 by independent particles, moved to HSE06's gap, without excitons, local fields, phonons or spin–orbit coupling", "program": "dft", "known_error": "In our tests on 54 crystals with direct gaps over 1.2 eV, it missed the refractive index measured below the gap by 3% on average, while Abbe numbers were about a quarter too high, and absorption near the edge was often only half the measured."}, "notes": ["If p, d or f levels of Te form a band edge, spin–orbit coupling mixes them, which can brighten a weak or forbidden transition, though not one that parity forbids, and can shrink the spread between polarisations.", "The onsets share the error of HSE06's gap. In our tests on 80 compounds of Cu or Ag, HSE06 missed the measured gap by 0.35 eV on average, and was usually too narrow.", "Coordinates of k are in the reciprocal axes of the conventional cell.", "The remaining notes are on the crystal's structure and ground state.", "r²SCAN+rVV10 puts Cu's and Ag's filled d levels too high, so such a compound's gap is typically 0.6 to 1.1 eV too narrow, and can close."], "caution": "Some of these results are doubtful; see the notes after them.", "structure": {"cell": {"a": 6.884, "c": 4.455}, "sites": [["Ag", "2a", 0, 0, 0], ["Sc", "2c", 0, 0.5, 0.1934], ["Te", "4e", 0.2005, 0.7005, 0.7058]], "relaxed_in": "r²SCAN+rVV10", "starting_structure": "a calculated one, made by putting other elements into a structure from the Materials Project or the Crystallography Open Database and relaxing it with the learned potential PET-OMat"}, "values": {"refractive_index_at_long_wavelengths": 3.45, "electronic_permittivity": 11.9, "refractive_index_at_589_nm": 5.76, "refractive_index_at_589_nm_by_polarisation": {"across c": 6.13, "along c": 4.92}, "birefringence_at_long_wavelengths": 0.114, "birefringence_at_589_nm": 1.212, "abbe_number": null, "onset_of_direct_absorption_at_1_per_μm_eV": 1.49, "onset_above_band_gap_eV": 0.49, "onset_of_direct_absorption_at_10_per_μm_eV": 1.91, "direct_absorption_at_589_nm_per_μm": 39, "efficiency_of_an_ideal_solar_cell_0.5_μm_thick_by_direct_absorption_percent": 20.0}, "ground_state": {"method": "r²SCAN+rVV10", "program": "dft", "energy_above_hull_meV_per_atom": 18, "magnetic_order": "none"}, "notes_on_the_results": {"notes": ["Every transition is moved up by 0.45 eV, which makes the least direct gap 1.04 eV, as in HSE06. The band gap in HSE06 is 1.00 eV, and without phonons nothing is absorbed between the two.", "The transition across r²SCAN+rVV10's least direct gap, at a point near k = (0, 0, 0.03), is forbidden or nearly so: its Kane energy 2|p|²/m is under 0.01 eV. The first transition at that point whose mean Kane energy is 1 eV or more lies 0.69 eV higher.", "Direct absorption that is under 1 per μm, but can still matter in a thick piece, begins at the least direct gap of 1.04 eV.", "Some polarisation reaches 1 per μm at 1.41 eV, and at 1.53 eV all of them do, a spread of 0.12 eV. By axis, it is first reached at 1.53 eV across c and 1.41 eV along c.", "Up to 8 eV, the mean ε₂, smoothed by 0.1 eV, has a peak of 20 at 2.2 eV.", "Light of 589 nm lies above the direct gap, so the index there is the real part of a complex one, which we haven't tested and which can change fast with the wavelength. The mean index doesn't rise from 656 nm to 486, where it is 4.72 and 3.38, so it has no Abbe number.", "Sunlight (AM1.5G) offers 48.3 mA/cm² above the band gap of 1.00 eV, of which a film 500 nm thick on a mirror, with no reflection at its front, absorbs 31.1. With only the radiative loss of a perfect absorber with that gap, a film's efficiency would be 20.0%.", "Spin–orbit coupling, which is left out, narrows the least direct gap by 0.09 eV, and may move the onsets by as much.", "The remaining notes are on the crystal's structure and ground state.", "Another structure of this formula, one built by analogy with a form of AgScSe₂, in space group P-3m1, lies 14 meV per atom below the crystal."]}, "run_times": {"this_property": ["HSE06 single point with band energies (8 atoms, 64 k-points, bands at 3 k-points): 41 s on 16 vCPUs (Intel Xeon).", "HSE06 single point (8 atoms, 64 k-points): 33 s on 16 vCPUs (AMD EPYC).", "r²SCAN+rVV10 single point with independent-particle optics (8 atoms, 144 k-points, 36-point k-mesh for the optics, 111 bands, k·p interpolation between the k-points): 45 s on 4 vCPUs (AMD EPYC).", "r²SCAN+rVV10 single point with independent-particle optics (8 atoms, 144 k-points, 1 k-point for the optics, 23 empty bands): 27 s on 4 vCPUs (AMD EPYC).", "Together these used 25 vCPU-minutes."]}}